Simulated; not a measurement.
{"formula": "CaAu2GaAl", "space_group": "P4/nmm", "property": "orbital make-up of the electronic states", "method": {"name": "r²SCAN, with Löwdin's projections of the states", "program": "our DFT code", "known_error": "In our tests on 61 crystals, our DFT code and VASP agreed within 0.05 eV on a centre and 1 point on a share nine times in ten, but another choice of orbitals often changes a share by 10 to 60% of itself, and typically moves a centre by 0.1 eV, or by 0.3 for an early metal's d and 0.7 for a metal's p."}, "notes": ["Our DFT code projects the states on free atoms' orbitals, made orthogonal by Löwdin's method, and our own script averages over energy, so counts and shares are approximate.", "A shell's centre is the mean energy of the middle 80% of its filled states, over all its element's atoms, and its marks are the means around their 10% and 90% points. Its count includes its share of the bonds, so a formally empty shell has one too.", "Energies are from the Fermi level, and states are counted down to −12 eV, or −17 for Ga 4s, Ga 4p and Al 3p. A shell may have gaps between its marks, so its centre is a mean and needn't be a level. Weight in a distant band can pull a mark far out, and the centre too.", "Densities of states are of both spins, and are converged to about 5%, except beside narrow peaks and in dips. Those at the Fermi level are averaged over about 0.1 eV, so beside a steep edge they take in its tail.", "The rest of the states lies in shells that aren't named, such as most elements' outer s, or in no orbital, as between the atoms. Most metals' empty p shells aren't projected on, so their neighbours' counts and shares take in part of that weight.", "The empty d shell of Ca is projected on for the shares, and not for the counts.", "The d shell of Ca is wide enough to take in part of the neighbours' states, so its weight at the Fermi level can be too high.", "These states are calculated without spin–orbit coupling, which would split Au 5d."], "structure": {"origin_choice": 2, "cell": {"a": 4.342, "c": 10.697}, "sites": [["Ca", "2c", 0.25, 0.25, 0.2455], ["Au", "2a", 0.75, 0.25, 0], ["Au", "2c", 0.25, 0.25, 0.6309], ["Ga", "2c", 0.25, 0.25, 0.8672], ["Al", "2b", 0.75, 0.25, 0.5]], "relaxed_in": "r²SCAN", "starting_structure": "a calculated one from the Open Quantum Materials Database"}, "values": {"filled_shells": {"Au 5d": {"electrons_per_atom": 9.6, "centre_eV": -5.34, "lower_mark_eV": -6.4, "upper_mark_eV": -3.9}, "Ga 4s": {"electrons_per_atom": 1.5, "centre_eV": -6.56, "lower_mark_eV": -9.1, "upper_mark_eV": -1.4}, "Ga 4p": {"electrons_per_atom": 2.7, "centre_eV": -3.11, "lower_mark_eV": -6.5, "upper_mark_eV": -0.4}, "Al 3p": {"electrons_per_atom": 2.5, "centre_eV": -3.32, "lower_mark_eV": -7.4, "upper_mark_eV": -0.4}}, "states_at_the_fermi_level_per_eV_per_atom": 0.39, "mean_states_per_eV_per_atom_in_ranges_from_the_fermi_level": {"−1.5 to 0 eV": 0.4, "−0.3 to 0 eV": 0.41, "0 to 0.3 eV": 0.39, "0 to 1.5 eV": 0.33}, "shares_at_the_fermi_level_percent": {"Ga 4p": 29, "Al 3p": 24, "Ca 3d": 21, "Au 5d": 10, "Ga 4s": 3, "the rest": 14}, "states_at_the_fermi_level_per_eV_per_atom_of_its_element": {"Ca 3d": 0.41, "Au 5d": 0.097, "Ga 4s": 0.051, "Ga 4p": 0.56, "Al 3p": 0.46}}, "ground_state": {"method": "r²SCAN", "program": "our DFT code", "energy_above_hull_meV_per_atom": 0, "magnetic_order": "none"}, "notes_on_the_results": {"notes": ["Within 1.5 eV of the Fermi level the density of states, per eV and atom and averaged over about 0.1 eV, is highest (0.48) at −0.50 eV. Within 1.5 eV of the Fermi level it is lowest (0.25) at +1.25 eV."]}, "run_times": {"this_property": ["Our DFT code, r²SCAN single point with density of states, 2 runs (10 atoms, 256 k-points, 1,350-point k-mesh for the density of states): 15 to 17 s each on 16 vCPUs (AMD EPYC).", "Of these, the runs added for the analysis of the shells (methods run: r²SCAN) used 4.5 vCPU-minutes.", "Of these, the runs added for the analysis of the Fermi level (methods run: r²SCAN) used 4.0 vCPU-minutes.", "A calculation may also rest on runs that weren't added for it."]}}